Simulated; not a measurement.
{"formula": "NaBaScSi2O7", "space_group": "P2_1/m", "property": "relaxed structure and formation energy", "method": {"name": "r²SCAN", "program": "dft", "known_error": "On oxides and halides in our tests, it missed measured formation enthalpies by 0.07 eV per atom and volumes by 1% on average. Its competing phases and elements may have used one too. Put on one zero, their energies agreed within 0.13 meV per atom in nine of ten, but about one magnetic run in fifty ended in another state."}, "notes": ["The hull is built from a list of measured and predicted phases of these elements, in the same method. Most of those were relaxed by a learned potential and then loosely by DFT, which in a few left the potential's cell as it was.", "In our tests the cohesive energies of 22 transition metals missed by 0.4 eV per atom on average, and a compound carries its elements' errors in proportion.", "A label such as Si1 counts that element's sites, in the structure's order.", "Our list of phases has no other structure of this formula, so none was compared.", "The gap in r²SCAN is typically 20 to 30% too narrow, by our tests."], "caution": "Some of these results are doubtful; see the notes after them.", "structure": {"cell": {"a": 6.84, "b": 5.637, "c": 8.822, "beta": 109.45}, "sites": [["Na", "2e", 0.2285, 0.25, 0.0042], ["Ba", "2e", 0.206, 0.25, 0.5343], ["Sc", "2e", 0.8001, 0.25, 0.7335], ["Si", "2e", 0.5522, 0.25, 0.3193], ["Si", "2e", 0.8584, 0.25, 0.1562], ["O", "2e", 0.6129, 0.25, 0.1515], ["O", "2e", 0.763, 0.25, 0.4752], ["O", "2e", 0.8645, 0.25, 0.9757], ["O", "4f", 0.036, 0.5092, 0.7489], ["O", "4f", 0.4183, 0.0139, 0.3146]], "relaxed_in": "r²SCAN", "before_relaxation": {"source": "a measured one from the Crystallography Open Database", "space_group": "P2_1/m", "cell": {"a": 6.845, "b": 5.626, "c": 8.819, "beta": 109.33}, "sites": [["Na", "2e", 0.2337, 0.25, 0.0062], ["Ba", "2e", 0.2049, 0.25, 0.5361], ["Sc", "2e", 0.7994, 0.25, 0.7337], ["Si", "2e", 0.5526, 0.25, 0.3197], ["Si", "2e", 0.8609, 0.25, 0.1574], ["O", "2e", 0.6176, 0.25, 0.1544], ["O", "2e", 0.7614, 0.25, 0.4765], ["O", "2e", 0.8639, 0.25, 0.9766], ["O", "4f", 0.033, 0.5097, 0.7478], ["O", "4f", 0.4194, 0.014, 0.3135]]}}, "values": {"formation_energy_eV_per_atom": -3.2, "energy_above_hull_meV_per_atom": 0, "cohesive_energy_eV_per_atom": 6.23, "band_gap_eV": 5.37, "gap_is_direct": true, "least_direct_gap_eV": 5.37, "density_g_per_cm3": 3.87, "volume_Å3_per_atom": 13.36, "magnetic_order": "none", "dimensions_of_bonding": 3, "is_polar": false, "nearest_neighbours_Å": {"Si–O": 1.61, "Sc–O": 2.03, "Na–O": 2.42, "Ba–O": 2.83}, "neighbours": {"Na": "8 O at 2.42 to 2.93 Å and 1 Si at 2.92 Å [4 more O at 3.46 to 3.53 Å]", "Ba": "11 O at 2.83 to 3.08 Å", "Sc": "6 O at 2.03 to 2.21 Å [ScO₆ octahedron, angles 84 to 96°]", "Si1 and Si2": "4 O at 1.61 to 1.67 Å [SiO₄ tetrahedron, angles 106 to 113°]", "O1": "2 Si at 1.67 Å (122° apart) and 1 Na at 2.52 Å", "O2": "1 Si at 1.63 Å, 1 Sc at 2.21 Å (Si–O–Sc 130°) and 3 Ba (2 at 2.83 and 1 at 2.90 Å)", "O3": "1 Si at 1.61 Å, 1 Sc at 2.03 Å (Si–O–Sc 167°) and 3 Na (1 at 2.42 and 2 at 2.91 Å)", "O4 and O5": "1 Si at 1.61 to 1.63 Å, 1 Sc at 2.05 to 2.15 Å (Si–O–Sc 143 to 167°), 1 Na at 2.64 to 2.93 Å and 2 Ba at 2.84 to 3.08 Å"}, "shortest_distances_of_other_pairs_Å": {"Si–Si": 2.91, "Na–Sc": 3.1, "Ba–Si": 3.31, "Sc–Si": 3.48, "Ba–Sc": 3.67, "Ba–Ba": 3.89}, "lowest_mixture_of_other_formulas": [{"formula": "NaScSiO4", "space_group": "Pnma", "share_of_atoms": 0.583, "formation_energy_eV_per_atom": -3.168, "structure_is_by_analogy": true}, {"formula": "BaSiO3", "space_group": "C2/c", "share_of_atoms": 0.417, "formation_energy_eV_per_atom": -3.243, "structure_is_from": "the Materials Project"}], "energy_above_that_mixture_meV_per_atom": -1}, "measured": ["Measured at an unlisted temperature: a = 6.845 Å, b = 5.626 Å, c = 8.819 Å and β = 109.33° (Wierzbicka-Wieczorek et al., The Canadian Mineralogist, 2010; COD 9013815). The relaxed volume is 0.1% larger. In the measured cell, the relaxed fractional coordinates put every atom within 0.04 Å of its measured place.", "Measured: volume 13.35 Å³/atom (diffraction)."], "notes_on_the_results": {"notes": ["A learned potential took the relaxation's first steps, and DFT finished it. Its relaxation looked for no distortion of lower symmetry, except any that an order of spins or orbitals brings. A separate calculation of its harmonic phonons, in the same method, gave an imaginary mode. That may mean that the crystal would distort at 0 K. These values are for the structure as given.", "Through its 8 O, Na shares faces with 1 Sc and 1 Si, edges with 2 Na, 2 Ba, 2 Sc and 2 Si, and corners with 2 Na, 4 Ba and 2 Si. Through its 11 O, Ba shares faces with 2 Ba and 3 Sc, edges with 2 Na, 2 Ba, 1 Sc and 4 Si, and corners with 4 Na, 2 Ba and 3 Si. Through its 6 O, Sc shares faces with 1 Na and 3 Ba, edges with 2 Na and 1 Ba, and corners with 6 Si. Through its 4 O, Si1 shares a face with 1 Na, edges with 3 Ba, and corners with 1 Ba, 3 Sc and 1 Si (Si–O–Si 122°). Through its 4 O, Si2 shares edges with 2 Na and 1 Ba, and corners with 2 Na, 2 Ba, 3 Sc and 1 Si (Si–O–Si 122°).", "The formation energy is relative to bcc Na, bcc Ba, hcp Sc (ferromagnetic in r²SCAN, unlike the real metal; the moments lower that metal by about 40 meV per Sc atom), diamond Si and O₂ molecules.", "The relaxed crystal is itself among the listed phases, one from the Materials Project, and the Materials Project or the COD lists a sample in its space group.", "No moments survive from a start with parallel spins.", "The band gap is direct, at Γ."]}, "run_times": {"relaxation_and_ground_state": ["r²SCAN single point, 2 runs (24 atoms): 8 s (36 k-points, spin-polarised) and 11 s (120 k-points) on 16 vCPUs (AMD EPYC).", "r²SCAN relaxation (24 atoms, 36 k-points, 5 steps): 10 s on 16 vCPUs (AMD EPYC).", "r²SCAN single point with band energies, 2 runs (24 atoms, 36 k-points): 7 s (bands at 21 k-points) and 13 s (bands at 75 k-points) on 16 vCPUs (AMD EPYC).", "Together these used 13 vCPU-minutes."]}}